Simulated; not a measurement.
{"formula": "Sr2MgWO6", "space_group": "I4/m", "property": "point defect", "of": {"defect": "Sr on Mg's site"}, "method": {"name": "r²SCAN supercell at one k-point, searched from several starting structures in PBEsol, relaxed in VASP, given its energies by single points in our DFT code, corrected for its size, and set against HSE06's band edges", "program": "VASP 6.6.1 for the supercells' structures, with our DFT code for their energies, our DFT code for the band edges and the permittivity, and pydefect 0.10.1 for the correction", "known_error": "This sort of defect wasn't checked systematically, but donors' levels deeper than 0.1 eV were 0.4 eV from measured ones on average, and anion vacancies' 0.6 eV, and localised holes were up to 0.8 eV too deep; formation energies were 0.5 eV off for Schottky and Frenkel pairs, nearly all in halides, and a like calculation of neutral oxygen vacancies was 0.8 eV off. All those tests but the oxygen vacancies' had VASP's energies for the supercells, and not our DFT code's. The cells weren't relaxed again in our DFT code, which would usually change the energies only slightly. A capture's relaxation and emission peak are more sensitive to that."}, "notes": ["Charges from +4 to −2 were calculated, in a supercell of 60 atoms whose images lie 9.7 Å apart. There, at one mean-value k-point, away from Γ, VASP relaxed 23 defect structures with PBEsol, and then, with r²SCAN, the best at each charge that the defect held. A relaxation stops, often at its first step in the second functional, once it is predicted to gain under 4 meV more in the first or 8 meV in the second, and that gain is counted. One that runs out of steps may have up to 50 meV left. The size correction (after Kumagai and Oba) uses a static permittivity of 19 to 22 by axis.", "O₂ is taken as no richer than at 1000 K and 1 bar, and all else is at 0 K.", "An electron that might trap itself beside it wasn't sought. Only the nearest neighbours are listed, so longer bonds may be left out. In such a compound of W, HSE06's gap may be too wide as well as too narrow, and the levels' depths err with it. The edges' error also passes into the formation energies of charged states, and of those with a shallow or localised carrier.", "The remaining notes are on the crystal's structure and ground state.", "In a wide-gap oxide of Ti, V, Nb, Ta, Mo or W, the gap in r²SCAN is typically 0 to 15% below the measured edge of absorption, by our tests."], "caution": "Some of these results are doubtful; see the notes after them.", "values": {"host_band_gap_eV": 4.46, "stable_charges": [1, 0], "transition_levels": [{"charges": "+1/0", "above_valence_band_eV": 1.03, "below_conduction_band_eV": 3.42, "kind": "hole localised at the defect"}], "formation_energy_with_fermi_level_at_valence_band_top_eV": {"+2": null, "+1": 1.08, "0": 2.11}, "formation_energy_with_fermi_level_in_mid_gap_eV": 2.11, "growth_for_these_energies": {"favours_the_defect": "most", "chemical_potentials_from_elements_at_0_K_eV": {"Sr": -5.07, "Mg": -5.33}, "in_equilibrium_with": ["solid Sr₃WO₆ from the Materials Project"]}, "opposite_growth": {"chemical_potentials_from_elements_at_0_K_eV": {"Sr": -3.42, "Mg": -2.47}, "in_equilibrium_with": ["solid MgO from the Materials Project", "solid SrWO₄ from the Materials Project"], "adds_to_formation_energy_eV": 1.21}, "unpaired_electrons": {"+1": 1, "0": 0}, "capture_of_a_carrier": {"charge_before": 1, "captures": "electron", "zero_phonon_line_eV": 3.42, "relaxation_energy_eV": 1.5, "mean_phonon_energy_meV": 56, "huang_rhys_factor": 26.9, "classical_barrier_to_nonradiative_capture_eV": 0.61, "emission_peak_if_radiative_eV": 1.92, "emission_width_at_300_K_eV": 0.77}}, "structure": {"cell": {"a": 5.57, "c": 7.971}, "sites": [["Sr", "4d", 0, 0.5, 0.25], ["Mg", "2a", 0, 0, 0], ["W", "2b", 0, 0, 0.5], ["O", "4e", 0, 0, 0.259], ["O", "8h", 0.2238, 0.2946, 0]], "relaxed_in": "r²SCAN", "starting_structure": "a calculated one from the Materials Project"}, "ground_state": {"method": "r²SCAN", "program": "our DFT code", "energy_above_hull_meV_per_atom": 0, "magnetic_order": "none"}, "notes_on_the_results": {"notes": ["Aligned by the mean electrostatic potential, HSE06's valence-band top lies 0.74 eV below r²SCAN's, and its conduction-band bottom 0.38 eV above r²SCAN's, whose gap is 3.34 eV with the supercell's settings. These values leave out spin–orbit coupling, which narrows the ground state's gap by 0.02 eV. Unless it is said below, a deep level stays put while those edges move, so its depth changes by that edge's shift.", "The formation energies and levels are from single points in our DFT code with r²SCAN, at the same k-point, on the structures that VASP relaxed: the perfect cell's and the defect's at charges of +3, +2 and 0, and also as the trapped hole distorts it. The elements' energies are our DFT code's too, as the chemical potentials are. The structures, the spins, the orbitals that decide which states count and the relaxation that follows a capture are VASP's. So are r²SCAN's own gap and band edges above, and the energy by which the perfect crystal traps a carrier, which therefore compares only roughly with the energies here.", "At the level (+1/0) the hole is localised on a pair of O that were 2.56 Å apart. Its energy is taken from the orbital that it empties, in the distorted cell with that orbital filled, since r²SCAN would spread it out, and moves with the valence-band top from r²SCAN to HSE06.", "At a charge of 0, it has 6 O at 2.27 Å, where Mg had 6 O at 2.06 Å. At a charge of +1 the defect has the localised hole. It is shared by two O, which close from 2.56 to 2.21 Å and hold 60% and 26% of its orbital.", "At a charge of +2 it or the atoms near it can rearrange, but the best such structure that was found didn't come out stable: it has 6 O at 2.23 to 2.37 Å, where Mg had 6 O at 2.06 Å, and lies 0.3 Å off the site, and one O atom has moved 1.7 Å off its site, and two O have formed a bond of 1.50 Å.", "At a charge of +1 the defect can capture an electron from the conduction-band bottom, which frees 3.42 eV. The atoms then move, by 4.8 amu^½ Å in mass-weighted distance, and give 1.50 eV to phonons, so the emission peaks at 1.92 eV. Of that relaxation, 0.40 eV is the correction for the cell's size, mostly for the ions' polarisation beyond it. The motion and its forces are only those within the cell. By the forces that set off that motion, the phonons' mean energy is 56 meV, and so the Huang–Rhys factor is 27. That makes the band 0.68 eV wide at half its height in the cold, and 0.77 eV at 300 K. The two states' parabolas cross 0.61 eV up, which is the classical barrier to capture without light. Any error in HSE06's gap passes into these energies. Stiff modes rule the phonons' mean energy, so the Huang–Rhys factor is a lower bound. The electron is taken from its band's edge, though by this method it first traps itself in this crystal, by 0.40 eV, which would lower the zero-phonon line by as much. In our tests in GaN, this method's emission peaks were 0.15 to 0.9 eV too low.", "Where this defect's charge is +2, an atom has left its site, or a carrier lies some way off, so the defect has no clear centre. The size correction's point charge is then put at whichever of several places, among the defect's parts, makes the correction largest. One point charge describes so extended a defect only roughly, so that energy and its levels are less sure.", "By this method a hole also traps itself in the perfect crystal, by 0.57 eV, so no more than the rest of its depth binds it to the defect.", "At one or more charges, the potentials at the distant atoms, on which the correction for the supercell's size is aligned, disagree among themselves. So that correction is unusually uncertain there, and the values that it's likeliest to spoil aren't given.", "With two or more holes, this defect may have a lower structure than the search found, since the atoms around it can then bond or move in more ways than were tried. So the values that this is likeliest to change aren't given, and the others are for the structures that were found."]}, "run_times": {"this_property": ["Our DFT code, HSE06 single point with band energies (10 atoms, 4×4×4 k-mesh, bands at 5 k-points): 20 s on 16 vCPUs (AMD EPYC).", "Our DFT code, r²SCAN single point with band energies, 2 runs (10 atoms, 6×6×6 k-mesh): 6 s (bands at 4 k-points) and 18 s (bands at 16 k-points) on 4 vCPUs.", "Our DFT code, r²SCAN DFPT Γ-point phonons, permittivity and Born charges with their ground state (10 atoms, 4×4×4 k-mesh, further k-points of its own for the field's response): 9 s on 16 vCPUs (AMD EPYC).", "pydefect, finite-size charge corrections, 30 runs: 2 to 4 s each on 4 vCPUs, summing to 76 s.", "Our DFT code, r²SCAN single point, 5 runs (60 atoms, 1 k-point): from 27 s to 77 s (spin-polarised, charged cell) on 4 vCPUs (Intel Xeon), summing to 3.7 min.", "Its runs, timed or not, include those on the perfect crystal, and any on an element, but not those behind its hull of competing phases."]}}